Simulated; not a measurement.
{"material": "amorphous SiO₂/largely crystalline HfO₂ with an oxide layer of 50% Ba and 50% Ca", "family": "dipole layers between amorphous silica and largely crystalline hafnia", "design": {"dopant": "Ca", "codopant": "Ba", "share": 50}, "added_cations_1e14_per_cm2": {"Ba": 3.63, "Ca": 3.63}, "method": "Learned potentials made this structure. NEP89 quenched the two films, and PET-MAD relaxed them, and then, with every mass set to 25 u, melted the middle of the stack at 5000 K, held it at 3200 K for 4.5 ps, cooled it to 1400 K in 9 ps and then to 100 K, and relaxed it. r²SCAN at 500 eV (PAW, Γ point, dipole correction) then relaxed it for up to 12 steps, towards 0.12 eV/Å. Atoms tagged 0 stayed where the potentials put them, and those tagged 2 moved as one body. The undoped stacks' and crystalline oxides' values were calculated beforehand in the DFT code, with the same PAW files. A threshold shift is the vacuum step of a blank, which is the same stack with a layer of HfO₂, less this stack's.", "check_against_measurements": "This method missed its check: for six elements, differences between mean shifts were 0.32 V off, where 0.25 was allowed and predicting no change gives 0.44. That supports a large change's direction, and not its size. The other quantities are unchecked. No measured shift was compared for Ba. No measured shift was compared for Ca.", "limits": "There is no silicon channel, gate metal or fixed charge, and the layer was put at the interface by hand. The potentials have no explicit long-range electrostatics. PET-MAD's energies favour large dipoles more than r²SCAN's do, so it probably exaggerates differences between layers. The slab's free faces can set its gap. The melt's height is fixed by an assumed volume for each oxide, which the added thickness mostly repeats.", "note": "This is one small glass. Its step scatters from glass to glass by 0.6 to 1.2 V, depending on the layer, so only the mean of many is a prediction. A state's shares are as the DFT code divides it among the atoms, and another division would give other shares.", "zero_of_the_shifts": "The blank only adds HfO₂ to HfO₂, which should shift nothing, yet its vacuum step lies 0.26 ± 0.05 V from that of the stack with no layer, for an unknown cause. So the zero of these shifts is unsure by about that much, and those from the blank were mostly more negative than the measured ones.", "threshold_shift_of_all_cells_V": {"mean": -1.093, "standard_error": 0.077, "cells": 128, "mean_from_the_stack_with_no_layer": -0.828}, "r2SCAN": {"vacuum_step_hafnia_less_silica_eV": -0.98, "slab_gap_eV": 4.457, "highest_filled_state_shares": {"Si": 0.01, "O": 0.9, "Hf": 0.03, "Ca": 0.0, "Ba": 0.06}, "lowest_empty_state_shares": {"Si": 0.01, "O": 0.44, "Hf": 0.53, "Ca": 0.01, "Ba": 0.01}, "threshold_shift_V": -0.803, "largest_force_left_eV_per_angstrom": 0.103, "dopants": {"Ba": {"effective_coordination_number": 5.35, "oxygen_bond_angstrom": 2.679, "share_of_its_oxygens_on_Si": 0.63, "share_of_its_oxygens_on_Hf": 0.47}, "Ca": {"effective_coordination_number": 4.99, "oxygen_bond_angstrom": 2.392, "share_of_its_oxygens_on_Si": 0.74, "share_of_its_oxygens_on_Hf": 0.32}}, "Si_O_Si_bridges": 42, "oxygens_on_one_Si": 12, "O_O_bonds": 0}, "structure_from_the_learned_potentials": {"cell_angstrom": [10.5, 10.5, 29.0], "elements": "Si Si Si O O Si O Si O O O O O Si O Si O Si O O O Si O O Si O O O O O Si Si Si O Si Si O Si O O O O Si O Si O O O O O Si Si O O O Si Si O O O Si O O Si O O O O O O O O O O Hf O Hf Hf Hf O O Hf O O O O O O Hf Hf O Hf Hf O O Hf Hf O O Hf Hf Hf O O O Hf O Hf O Hf Hf O O O O O Hf O O Hf O O O O O O O O O O Hf O O O O O Hf O O Hf O O O Hf O O Ca O Ca O O Ca Ba O Ba O Ba Ca Ba O", "tags": "0111111110000101010111011111001000110011111001111100000000010000100101112111222211211221122121221212212121112212111211221111212112112221212222211111111111111111", "positions_angstrom": [[6.223, 4.49, 6.484], [6.124, 4.492, 9.572], [8.275, 2.557, 10.685], [4.304, 4.105, 12.735], [9.044, 8.932, 13.303], [2.321, 7.093, 12.007], [0.686, 4.856, 9.645], [9.811, 5.186, 15.561], [0.848, 7.231, 12.729], [4.187, 0.811, 5.833], [7.568, 8.087, 5.935], [6.368, 3.982, 8.012], [7.666, 4.291, 5.736], [5.015, 7.801, 12.874], [9.73, 7.758, 7.416], [3.065, 1.292, 11.231], [4.166, 2.169, 8.028], [9.505, 2.818, 13.814], [9.373, 4.705, 7.67], [0.448, 2.181, 14.04], [2.7, 2.863, 11.062], [4.648, 0.483, 13.737], [4.89, 8.663, 6.288], [4.202, 0.736, 15.259], [9.862, 8.02, 12.243], [6.729, 5.982, 9.899], [9.057, 6.831, 11.59], [6.78, 9.129, 10.454], [3.679, 10.112, 8.127], [10.27, 10.38, 7.144], [7.288, 10.293, 9.375], [9.988, 9.17, 8.158], [6.169, 7.696, 6.744], [6.127, 0.39, 8.309], [6.3, 7.554, 9.999], [3.564, 4.254, 11.355], [9.416, 6.224, 5.387], [9.2, 7.764, 5.881], [9.371, 2.982, 9.633], [2.49, 5.548, 11.518], [3.383, 0.861, 12.757], [10.485, 9.156, 11.197], [1.351, 9.335, 10.341], [8.571, 9.499, 8.835], [10.389, 3.931, 8.683], [5.215, 7.488, 11.25], [7.772, 0.979, 10.452], [6.94, 3.475, 10.574], [2.418, 8.204, 10.831], [8.328, 2.183, 14.7], [9.216, 4.729, 6.04], [3.746, 9.859, 6.507], [6.428, 7.874, 8.368], [5.076, 3.48, 5.878], [2.205, 9.547, 5.966], [0.645, 10.102, 5.811], [0.906, 2.618, 6.141], [0.977, 9.071, 8.778], [0.717, 1.18, 5.339], [4.566, 4.494, 10.059], [3.995, 2.358, 6.407], [5.842, 6.102, 6.446], [2.51, 2.918, 6.015], [4.596, 0.791, 8.79], [4.44, 0.938, 10.376], [0.59, 2.769, 7.761], [10.373, 3.712, 5.464], [1.91, 0.338, 10.604], [10.183, 8.895, 5.115], [5.981, 6.964, 13.807], [6.024, 1.295, 13.51], [3.42, 7.452, 13.162], [9.765, 4.56, 22.062], [4.507, 0.7, 20.264], [8.072, 4.564, 18.383], [2.609, 3.267, 17.93], [1.016, 0.425, 22.355], [6.265, 8.333, 23.452], [2.761, 3.087, 23.455], [6.265, 9.807, 22.063], [6.247, 5.884, 18.093], [9.784, 1.974, 19.726], [6.265, 1.835, 21.87], [1.052, 0.679, 20.207], [2.985, 8.575, 18.178], [4.513, 1.79, 23.828], [1.015, 1.795, 23.828], [6.457, 3.314, 17.977], [6.278, 2.136, 19.735], [9.765, 3.089, 23.455], [2.766, 9.81, 22.069], [9.818, 7.114, 19.81], [6.262, 3.086, 23.454], [2.851, 0.625, 18.256], [1.015, 7.043, 23.828], [9.768, 8.338, 23.456], [4.511, 9.835, 18.739], [2.765, 1.837, 21.869], [4.542, 3.978, 16.108], [4.515, 0.423, 22.354], [4.513, 5.672, 22.348], [7.842, 10.051, 18.362], [6.268, 7.084, 21.866], [6.101, 0.73, 18.231], [8.011, 1.79, 23.826], [1.208, 9.892, 18.428], [1.029, 3.172, 19.949], [2.754, 2.071, 19.704], [8.016, 7.04, 23.821], [1.014, 5.677, 22.352], [6.216, 7.176, 19.68], [1.011, 4.237, 23.881], [7.941, 0.674, 20.16], [1.112, 5.851, 20.18], [4.536, 8.429, 20.162], [4.514, 4.232, 23.876], [0.999, 4.532, 18.395], [2.801, 5.835, 18.106], [9.771, 1.84, 21.871], [2.766, 8.336, 23.454], [0.731, 4.641, 16.229], [9.83, 5.898, 18.272], [0.862, 9.252, 16.651], [8.338, 8.352, 19.31], [8.013, 4.233, 23.877], [4.546, 5.931, 20.134], [9.767, 9.81, 22.068], [7.962, 5.918, 20.166], [9.792, 0.414, 18.303], [6.264, 4.557, 22.062], [2.848, 7.159, 19.7], [4.509, 3.2, 19.665], [4.516, 7.038, 23.821], [2.764, 7.087, 21.868], [9.776, 7.089, 21.869], [6.13, 8.668, 18.201], [8.014, 5.672, 22.35], [0.92, 8.343, 19.671], [2.762, 4.56, 22.066], [8.015, 0.422, 22.355], [4.517, 9.48, 23.879], [8.014, 9.482, 23.88], [1.017, 9.486, 23.885], [4.565, 4.477, 17.999], [8.918, 2.75, 12.188], [5.181, 9.421, 13.236], [7.347, 10.267, 12.532], [8.031, 3.191, 19.975], [10.411, 5.08, 11.654], [8.369, 4.86, 16.299], [7.783, 10.094, 16.385], [2.713, 2.732, 15.627], [9.983, 0.023, 15.153], [9.767, 3.31, 18.173], [7.472, 7.512, 15.842], [9.923, 6.766, 15.337], [6.362, 4.257, 13.903], [6.453, 1.519, 15.998], [1.959, 7.205, 15.818], [9.61, 4.466, 14.019]]}, "structure_after_r2SCAN": {"cell_angstrom": [10.5, 10.5, 29.0], "elements": "Si Si Si O O Si O Si O O O O O Si O Si O Si O O O Si O O Si O O O O O Si Si Si O Si Si O Si O O O O Si O Si O O O O O Si Si O O O Si Si O O O Si O O Si O O O O O O O O O O Hf O Hf Hf Hf O O Hf O O O O O O Hf Hf O Hf Hf O O Hf Hf O O Hf Hf Hf O O O Hf O Hf O Hf Hf O O O O O Hf O O Hf O O O O O O O O O O Hf O O O O O Hf O O Hf O O O Hf O O Ca O Ca O O Ca Ba O Ba O Ba Ca Ba O", "tags": "0111111110000101010111011111001000110011111001111100000000010000100101112111222211211221122121221212212121112212111211221111212112112221212222211111111111111111", "positions_angstrom": [[6.223, 4.49, 6.484], [6.172, 4.453, 9.585], [8.29, 2.451, 10.528], [4.219, 3.874, 12.917], [9.259, 8.661, 13.389], [2.458, 6.997, 11.92], [0.71, 4.787, 9.678], [10.314, 4.478, 15.314], [1.009, 7.103, 12.662], [4.187, 0.811, 5.833], [7.568, 8.087, 5.935], [6.368, 3.982, 8.012], [7.666, 4.291, 5.736], [5.167, 7.646, 12.758], [9.73, 7.758, 7.416], [3.093, 1.171, 11.288], [4.166, 2.169, 8.028], [9.829, 2.248, 13.4], [9.373, 4.705, 7.67], [0.734, 1.532, 13.337], [2.732, 2.745, 11.111], [4.919, 0.253, 13.588], [4.89, 8.663, 6.288], [4.595, 0.409, 15.144], [10.002, 7.798, 12.252], [6.806, 5.935, 9.844], [9.164, 6.57, 11.719], [6.83, 9.041, 10.461], [3.679, 10.112, 8.127], [10.27, 10.38, 7.144], [7.253, 10.219, 9.367], [9.988, 9.17, 8.158], [6.169, 7.696, 6.744], [6.127, 0.39, 8.309], [6.341, 7.5, 9.964], [3.626, 4.096, 11.458], [9.416, 6.224, 5.387], [9.2, 7.764, 5.881], [9.324, 2.906, 9.45], [2.608, 5.423, 11.533], [3.556, 0.719, 12.778], [10.498, 8.958, 11.166], [1.375, 9.224, 10.34], [8.571, 9.499, 8.835], [10.389, 3.931, 8.683], [5.202, 7.371, 11.128], [7.752, 0.906, 10.392], [6.992, 3.421, 10.558], [2.464, 8.069, 10.714], [8.716, 1.461, 14.261], [9.216, 4.729, 6.04], [3.746, 9.859, 6.507], [6.428, 7.874, 8.368], [5.076, 3.48, 5.878], [2.205, 9.547, 5.966], [0.645, 10.102, 5.811], [0.906, 2.618, 6.141], [0.977, 9.071, 8.778], [0.717, 1.18, 5.339], [4.665, 4.389, 10.208], [3.995, 2.358, 6.407], [5.842, 6.102, 6.446], [2.51, 2.918, 6.015], [4.596, 0.791, 8.79], [4.443, 0.89, 10.372], [0.59, 2.769, 7.761], [10.373, 3.712, 5.464], [1.938, 0.2, 10.702], [10.183, 8.895, 5.115], [6.093, 6.696, 13.614], [6.203, 1.176, 13.285], [3.555, 7.389, 13.061], [10.338, 3.725, 21.667], [5.07, -0.115, 19.883], [8.62, 3.79, 18.042], [3.21, 2.52, 17.567], [1.589, -0.41, 21.96], [6.838, 7.498, 23.057], [3.334, 2.252, 23.06], [6.838, 8.972, 21.668], [6.835, 5.114, 17.763], [10.346, 1.166, 19.345], [6.837, 1.0, 21.475], [1.615, -0.14, 19.826], [3.535, 7.781, 17.793], [5.086, 0.955, 23.432], [1.588, 0.96, 23.433], [6.979, 2.549, 17.643], [6.827, 1.341, 19.387], [10.338, 2.254, 23.06], [3.339, 8.975, 21.674], [10.375, 6.311, 19.422], [6.835, 2.251, 23.059], [3.406, -0.18, 17.894], [1.588, 6.208, 23.433], [10.341, 7.503, 23.062], [5.067, 9.049, 18.348], [3.338, 1.002, 21.474], [5.149, 3.499, 15.803], [5.088, -0.412, 21.959], [5.085, 4.837, 21.953], [8.378, 9.287, 17.984], [6.841, 6.249, 21.47], [6.633, -0.033, 17.88], [8.584, 0.956, 23.431], [1.778, 9.084, 18.07], [1.59, 2.353, 19.569], [3.323, 1.265, 19.318], [8.589, 6.206, 23.426], [1.587, 4.842, 21.957], [6.821, 6.419, 19.276], [1.584, 3.402, 23.486], [8.499, -0.139, 19.774], [1.67, 5.032, 19.798], [5.114, 7.619, 19.751], [5.086, 3.397, 23.481], [1.565, 3.723, 18.048], [3.327, 5.07, 17.742], [10.344, 1.005, 21.476], [3.338, 7.501, 23.06], [1.263, 3.865, 15.865], [10.406, 5.086, 17.893], [1.347, 8.478, 16.303], [8.89, 7.537, 18.886], [8.586, 3.398, 23.482], [5.109, 5.115, 19.706], [10.34, 8.975, 21.673], [8.548, 5.116, 19.79], [10.358, -0.375, 17.934], [6.837, 3.722, 21.668], [3.401, 6.37, 19.321], [5.064, 2.404, 19.354], [5.089, 6.204, 23.426], [3.336, 6.252, 21.473], [10.348, 6.254, 21.474], [6.7, 7.907, 17.778], [8.586, 4.837, 21.955], [1.486, 7.521, 19.291], [3.335, 3.725, 21.671], [8.588, -0.413, 21.96], [5.09, 8.645, 23.484], [8.586, 8.647, 23.485], [1.59, 8.651, 23.49], [5.114, 3.774, 17.756], [9.015, 2.538, 11.961], [5.438, 9.24, 13.09], [7.811, 10.29, 12.601], [8.597, 2.382, 19.602], [10.608, 4.9, 11.73], [8.873, 4.092, 15.994], [8.313, 9.541, 16.04], [3.307, 2.458, 15.121], [10.619, -0.286, 15.094], [10.324, 2.499, 17.789], [8.076, 7.048, 15.295], [10.448, 6.045, 15.071], [6.599, 3.927, 13.634], [6.869, 1.046, 15.8], [2.494, 6.484, 15.516], [10.064, 3.839, 13.777]]}, "run_times": ["melt and quench of 2 cells with the learned potential PET-MAD, 64 runs (160 atoms): 1,966 to 6,242 s each on 4 vCPUs (AMD EPYC, Intel Xeon).", "r²SCAN relaxation, 128 runs (160 atoms): 118 to 1,112 s each on 16 vCPUs (AMD EPYC, Intel Xeon).", "HSE06 single point, 4 runs (160 atoms): 519 to 1,405 s each on 16 vCPUs (AMD EPYC, Intel Xeon)."]}